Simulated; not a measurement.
{"formula": "Ra3MnTa2O9", "space_group": "P-3m1", "property": "electric field gradients and quadrupole couplings", "method": {"name": "r²SCAN+U (U = 1.7 eV on Mn)", "program": "dft", "known_error": "In our tests on 74 crystals, none a known magnet or with a U, 83 quadrupole couplings lay typically 10% from the measured ones, but small ones can be far off, and in four salts with nearly degenerate d orbitals Fe's Mössbauer splittings were mostly 1.6 to 3 times too large."}, "notes": ["The gradients are for atoms at rest. Vzz is the tensor's principal value of largest size. A coupling is the size of eQVzz/h, for the isotope's tabulated quadrupole moment Q (Stone, IAEA, INDC(NDS)-0833, 2021). A site's number counts its element's sites in the structure's order.", "Spin–orbit coupling is left out, which can move the gradients at and beside Ta. In our tests it moved some heavy elements' by next to nothing, and Bi's in Bi₂Se₃ by over half.", "We haven't compared a gradient at Ra1 and Ra2 with measurement, so the known error doesn't cover it.", "The gradients are those of the magnetic state, whose order, uneven filling of the orbitals or slight distortion can give a site a gradient or an asymmetry that the structure's symmetry forbids. Where it makes a site's atoms differ, the largest is given. An NQR line leaves out the hyperfine field of that order, which would split it.", "The remaining notes are on the crystal's structure and ground state.", "Nearly all the compounds of Ra from which the hull is built are copies of like elements' compounds, so a missing competing phase is likelier than usual.", "In our tests on oxides of divalent Mn or Ni, the gap in r²SCAN with a U was mostly too narrow, by up to 1.8 eV.", "r²SCAN+U can choose the wrong magnetic order, or give one to a crystal that really has none."], "structure": {"cell": {"a": 5.902, "c": 7.262}, "sites": [["Ra", "1a", 0, 0, 0], ["Ra", "2d", "1/3", "2/3", 0.337], ["Mn", "1b", 0, 0, 0.5], ["Ta", "2d", "1/3", "2/3", 0.828], ["O", "3e", 0.5, 0, 0], ["O", "6i", 0.1757, 0.8243, 0.6817]], "relaxed_in": "r²SCAN+U (U = 1.7 eV on Mn)", "starting_structure": "a guess, made by putting other elements into another crystal's structure, with its cell estimated from like compounds, by learned potentials and a fit to DFT's volumes"}, "values": {"sites": {"Ra1": {"Vzz_1e21_V_per_m2": 0.39, "asymmetry": 0.0}, "Ra2": {"Vzz_1e21_V_per_m2": 0.68, "asymmetry": 0.0}, "Mn": {"Vzz_1e21_V_per_m2": -0.71, "asymmetry": 0.01, "Vzz_axis": "along c", "isotope": "55Mn", "quadrupole_coupling_size_MHz": 5.63, "highest_NQR_line_MHz": 1.69}, "Ta": {"Vzz_1e21_V_per_m2": 3.63, "asymmetry": 0.0, "isotope": "181Ta", "quadrupole_coupling_size_MHz": 278, "highest_NQR_line_MHz": 59.6}, "O1": {"Vzz_1e21_V_per_m2": 2.92, "asymmetry": 0.1, "isotope": "17O", "quadrupole_coupling_size_MHz": 1.81, "highest_NQR_line_MHz": 0.541}, "O2": {"Vzz_1e21_V_per_m2": 1.63, "asymmetry": 0.03, "isotope": "17O", "quadrupole_coupling_size_MHz": 1.01, "highest_NQR_line_MHz": 0.302}}}, "ground_state": {"method": "r²SCAN+U", "program": "dft", "energy_above_hull_meV_per_atom": 0, "magnetic_order": "antiferromagnetic"}, "notes_on_the_results": {"notes": ["By Löwdin's projections, Mn's d orbitals hold 5.21 electrons, and dxy + dx²−y² − (dxz + dyz)/2 − dz² is 0.00, with z along the axis of Vzz. These counts move charge from anions to cations, so they compare only between sites with like neighbours, and to about 0.03 electron. A positive imbalance makes Vzz more positive, but uneven p orbitals, which aren't counted, often outweigh it."]}, "run_times": {"this_property": ["r²SCAN+U single point with electric field gradients (30 atoms, 120 k-points, spin-polarised): 82 s on 16 vCPUs (Intel Xeon).", "r²SCAN+U single point (30 atoms, 120 k-points, spin-polarised): 2.2 min on 16 vCPUs (Intel Xeon).", "Together these used 57 vCPU-minutes."]}}